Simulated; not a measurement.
{"formula": "Cu2GaAlSe4", "space_group": "I-42m", "property": "point defect", "of": {"defect": "N on Se's site"}, "method": {"name": "r²SCAN supercell at one k-point, searched from several starting structures in PBEsol, corrected for its size, and set against HSE06's band edges", "program": "VASP 6.6.1, with our DFT code for the band edges and the permittivity, and pydefect 0.10.1 for the correction", "known_error": "Twenty-four acceptors' levels were 0.26 eV from measured ones on average, and mostly too deep, and localised holes were up to 0.8 eV too deep; formation energies were 0.5 eV off for Schottky and Frenkel pairs, nearly all in halides, and a like calculation of neutral oxygen vacancies was 0.8 eV off."}, "notes": ["Charges from +1 to −1 were calculated, in a supercell of 48 atoms whose images lie 10.4 Å apart. There, at one mean-value k-point, away from Γ, VASP relaxed nine defect structures with PBEsol, and then, with r²SCAN, the best at each charge that the defect held. A relaxation stops, often at its first step in the second functional, once it is predicted to gain under 4 meV more in the first or 8 meV in the second, and that gain is counted. One that runs out of steps may have up to 50 meV left. The size correction (after Kumagai and Oba) uses a static permittivity of 9.9 to 10.7 by axis.", "N₂ is taken as no richer than at 1000 K and 1 bar, and all else is at 0 K.", "Only the nearest neighbours are listed, so longer bonds may be left out.", "The remaining notes are on the crystal's structure and ground state.", "r²SCAN puts Cu's and Ag's filled d levels too high, so such a compound's gap is typically 0.6 to 1.1 eV too narrow, and can close."], "caution": "Some of these results are doubtful; see the notes after them.", "structure": {"cell": {"a": 5.542, "c": 11.294}, "sites": [["Cu", "4d", 0, 0.5, 0.25], ["Ga", "2a", 0, 0, 0], ["Al", "2b", 0, 0, 0.5], ["Se", "8i", 0.2481, 0.2481, 0.3728]], "relaxed_in": "r²SCAN", "starting_structure": "a calculated one from the Alexandria database"}, "values": {"host_band_gap_eV": 1.37, "stable_charges": [0, -1], "further_charges_may_be_stable": true, "transition_levels": [{"charges": "0/-1", "above_valence_band_eV": 0.38, "below_conduction_band_eV": 0.98, "kind": "hole localised at the defect"}], "formation_energy_with_fermi_level_at_valence_band_top_eV": {"0": 2.52, "-1": 2.9}, "formation_energy_with_fermi_level_in_mid_gap_eV": 2.22, "growth_for_these_energies": {"favours_the_defect": "most", "chemical_potentials_from_elements_at_0_K_eV": {"N": -1.03, "Se": -0.3}, "in_equilibrium_with": ["the phases into which the crystal would decompose, in its place", "solid CuAlSe₂ from the Materials Project", "solid CuGaSe₂ from the Materials Project", "solid AlN from the Materials Project", "solid Cu₂GaSe₃ from OQMD"]}, "unpaired_electrons": {"0": 1, "-1": 0}, "capture_of_a_carrier": {"charge_before": 0, "captures": "electron", "zero_phonon_line_eV": 0.98, "relaxation_energy_eV": 0.12, "mean_phonon_energy_meV": null, "huang_rhys_factor": null, "classical_barrier_to_nonradiative_capture_eV": null, "emission_peak_if_radiative_eV": 0.86, "emission_width_at_300_K_eV": 0.19}}, "ground_state": {"method": "r²SCAN", "program": "our DFT code", "energy_above_hull_meV_per_atom": 13, "magnetic_order": "none"}, "notes_on_the_results": {"notes": ["Aligned by the mean electrostatic potential, HSE06's valence-band top lies 0.63 eV below r²SCAN's, and its conduction-band bottom 0.12 eV above r²SCAN's, whose gap is 0.62 eV with the supercell's settings. Unless it is said below, a deep level stays put while those edges move, so its depth changes by that edge's shift.", "At the level (0/−1) the hole is localised on a pair of Cu that were 3.03 Å apart. Its energy is taken from the orbital that it empties, in the distorted cell with that orbital filled, since r²SCAN would spread it out, and moves with the valence-band top from r²SCAN to HSE06. It isn't known whether the defect can turn positive, since no starting structure put a second hole into the first one's distortion.", "At a charge of −1, it has 1 Al at 1.84 Å, 1 Ga at 1.92 Å and 2 Cu at 1.97 Å, where Se had 2 Cu at 2.40 Å, 1 Al at 2.42 Å and 1 Ga at 2.44 Å, and lies 0.3 Å off the site. At a charge of 0 the defect has the localised hole. It is shared by two Cu, which close from 3.03 to 2.86 Å and hold 32% of its orbital each.", "These energies put the crystal 13 meV per atom above its competing phases of other formulas, which is within the functional's error, so it is taken as level with them, which narrows the chemical potentials' range or fixes them.", "At a charge of 0 the defect can capture an electron from the conduction-band bottom, which frees 0.98 eV. The atoms then move, by 1.8 amu^½ Å in mass-weighted distance, and give 0.12 eV to phonons, so the emission peaks at 0.86 eV. Of that relaxation, 0.05 eV is the correction for the cell's size, mostly for the ions' polarisation beyond it. The motion and its forces are only those within the cell. They relax too little within the cell for the phonons' energy to be told from noise, but by a classical estimate the band is 0.19 eV wide at half its height at 300 K. As it came, that energy is 39 meV, for a Huang–Rhys factor of 3.1, which is only for information. The two states' parabolas cross 1.5 eV up, which is the classical barrier to capture without light. Any error in HSE06's gap passes into these energies. With so little relaxation the barrier can't be told from noise either. In our tests in GaN, this method's emission peaks were 0.15 to 0.9 eV too low.", "The remaining notes are on the crystal's structure and ground state.", "Another structure of this formula, one from the Materials Project in space group I-4, lies 12 meV per atom below the crystal."]}, "run_times": {"this_property": ["Our DFT code, r²SCAN single point (8 atoms, 75 k-points): 7 s on 4 vCPUs (AMD EPYC).", "Our DFT code, HSE06 single point with band energies (8 atoms, 5×5×5 k-mesh, bands at 1 k-point): 75 s on 16 vCPUs (AMD EPYC).", "Our DFT code, r²SCAN single point with band energies (8 atoms, 147 k-points, bands at 4 k-points): 8 s on 4 vCPUs (AMD EPYC).", "Our DFT code, r²SCAN DFPT Γ-point phonons, permittivity and Born charges with their ground state (8 atoms, 245 k-points, further k-points of its own for the field's response): 2.5 min on 16 vCPUs (Intel Xeon).", "pydefect, finite-size charge corrections, 12 runs: 2 to 3 s each on 4 vCPUs (AMD EPYC), summing to 26 s.", "Its runs, timed or not, include those on the perfect crystal, and any on an element, but not those behind its hull of competing phases."]}}